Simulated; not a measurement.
{"formula": "KCuHfS3", "space_group": "Cmcm", "property": "relaxed structure and formation energy", "method": {"name": "r²SCAN", "program": "dft", "known_error": "On compounds other than oxides and halides in our tests, it missed measured formation enthalpies by 0.06 eV per atom and volumes by 1.6% on average. Its competing phases and elements may have used any of our builds. Put on one zero, their energies agreed within 0.13 meV per atom in nine of ten, but about one magnetic run in fifty ended in another state."}, "notes": ["A learned potential took the relaxation's first steps, and DFT finished it. No distortion of lower symmetry was looked for, except any that an order of spins or orbitals brings, so the crystal may be unstable against one.", "The values with spin–orbit coupling rest on a further run, with no atom moved. All the others leave it out.", "The hull is built from a list of measured and predicted phases of these elements, in the same method. Most of those were relaxed by a learned potential and then loosely by DFT, which in a few left the potential's cell as it was.", "In our tests the cohesive energies of 22 transition metals missed by 0.4 eV per atom on average, and a compound carries its elements' errors in proportion.", "A label such as S1 counts that element's sites, in the structure's order.", "The formation energy is relative to bcc K, fcc Cu, hcp Hf and orthorhombic S₈.", "Our list of phases has no other structure of this formula, so none was compared.", "r²SCAN puts Cu's and Ag's filled d levels too high, so such a compound's gap is typically 0.6 to 1.1 eV too narrow, and can close."], "structure": {"cell": {"a": 3.724, "b": 14.103, "c": 9.748}, "sites": [["K", "4c", 0, 0.2556, 0.25], ["Cu", "4c", 0, 0.5358, 0.25], ["Hf", "4a", 0, 0, 0], ["S", "4c", 0, 0.9378, 0.25], ["S", "8f", 0, 0.3794, 0.5517]], "relaxed_in": "r²SCAN", "before_relaxation": {"source": "a calculated one from the Materials Project", "space_group": "Cmcm", "cell": {"a": 3.732, "b": 14.302, "c": 9.762}, "sites": [["K", "4c", 0, 0.2547, 0.25], ["Cu", "4c", 0, 0.5346, 0.25], ["Hf", "4a", 0, 0, 0], ["S", "4c", 0, 0.9369, 0.25], ["S", "8f", 0, 0.3806, 0.5512]]}}, "values": {"formation_energy_eV_per_atom": -1.479, "energy_above_hull_meV_per_atom": 0, "cohesive_energy_eV_per_atom": 4.81, "band_gap_eV": 0.98, "gap_is_direct": false, "least_direct_gap_eV": 1.0, "density_g_per_cm3": 4.9, "volume_Å3_per_atom": 21.33, "magnetic_order": "none", "formation_energy_with_spin_orbit_eV_per_atom": -1.477, "band_gap_with_spin_orbit_eV": 0.98, "least_direct_gap_with_spin_orbit_eV": 1.0, "dimensions_of_bonding": 3, "is_polar": false, "nearest_neighbours_Å": {"Cu–S": 2.27, "Hf–S": 2.57, "K–S": 3.17}, "neighbours": {"K": "8 S (2 at 3.17, 4 at 3.29 and 2 at 3.42 Å)", "Cu": "4 S (2 at 2.27 and 2 at 2.32 Å) and 4 Hf at 3.11 Å [CuS₄ tetrahedron, angles 107 to 117°]", "Hf": "6 S (4 at 2.57 and 2 at 2.59 Å) and 4 Cu at 3.11 Å [HfS₆ octahedron]", "S1": "2 Cu at 2.32 Å (107° apart), 2 Hf at 2.59 Å and 2 K at 3.17 Å", "S2": "1 Cu at 2.27 Å, 2 Hf at 2.57 Å and 3 K (2 at 3.29 and 1 at 3.42 Å)"}, "shortest_distances_of_other_pairs_Å": {"K–Cu": 3.62, "K–K": 3.72, "Cu–Cu": 3.72, "Hf–Hf": 3.72}, "lowest_mixture_of_other_formulas": [{"formula": "K2Hf3S7", "space_group": "P-1", "share_of_atoms": 0.667, "formation_energy_eV_per_atom": -1.81, "structure_is_from": "our own calculations"}, {"formula": "KCu3S2", "space_group": "P-3m1", "share_of_atoms": 0.333, "formation_energy_eV_per_atom": -0.597, "structure_is_by_analogy": true}], "energy_above_that_mixture_meV_per_atom": -74}, "measured": ["The measured optical gap is about 1.7 eV, at an unstated temperature, by diffuse reflectance, on a powder, taken here to be of the form with space group Cmcm (Tassanov et al., Chemistry of Materials, 2026).", "Measured: band gap 1.7 eV (powder, diffuse reflectance)."], "notes_on_the_results": {"notes": ["Through its 4 S, Cu shares edges with 4 Hf, and corners with 2 Cu (Cu–S–Cu 107°). Through its 6 S, Hf shares edges with 4 Cu and 2 Hf, and corners with 2 Hf (Hf–S–Hf 140°). That count leaves out K.", "The KCu₃S₂ in the mixture lies 23 meV per atom below a measured form, which is in space group C2/m (COD 7221193).", "The relaxed crystal is itself among the listed phases, one from the Materials Project, and the Materials Project or the COD lists a sample in its space group.", "No moments survive from a start with parallel spins.", "The band gap is indirect, from Γ to the zone-boundary point k = (0, 1, 0). The least direct gap lies at Γ. Here k is in the reciprocal axes of the conventional cell."]}, "run_times": {"relaxation_and_ground_state": ["r²SCAN single point, 4 runs (12 atoms): from 14 s (48 k-points, spin-polarised) to 24 s (192 k-points) on 4 vCPUs (AMD EPYC), summing to 78 s.", "r²SCAN relaxation (12 atoms, 80 k-points, 4 steps): 9 s on 16 vCPUs (AMD EPYC).", "r²SCAN single point with band energies (12 atoms, 120 k-points, bands at 118 k-points): 14 s on 16 vCPUs (AMD EPYC).", "r²SCAN single point with band energies (12 atoms, 120 k-points, bands at 16 k-points): 14 s on 4 vCPUs (AMD EPYC).", "r²SCAN+SOC single point with band energies (12 atoms, 81 k-points, bands at 10 k-points): 13 s on 16 vCPUs (AMD EPYC).", "Together these used 16 vCPU-minutes."]}}